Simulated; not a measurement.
{"formula": "Zn(BF4)2", "space_group": "C2/c", "property": "relaxed structure and formation energy", "method": {"name": "r²SCAN+rVV10", "program": "dft", "known_error": "On crystals of molecules or chains in our tests, it missed measured formation enthalpies by 0.07 eV per atom and volumes by 3% on average; but in 131 F-rich crystals, r²SCAN+rVV10, mostly without a U, made every volume smaller than the measured one, by 6% on average. Its competing phases and elements may have used one too. Put on one zero, their energies agreed within 0.13 meV per atom in nine of ten, but about one magnetic run in fifty ended in another state."}, "notes": ["The hull is built from a list of measured and predicted phases of these elements, in the same method. Most of those were relaxed by a learned potential and then loosely by DFT, which in a few left the potential's cell as it was.", "A label such as F1 counts that element's sites, in the structure's order.", "The formation energy is relative to hcp Zn, α-rhombohedral B and F₂ molecules.", "The gap of a halide in r²SCAN+rVV10 is typically 25 to 35% too narrow, by our tests."], "structure": {"cell": {"a": 12.189, "b": 6.234, "c": 8.811, "beta": 131.39}, "sites": [["Zn", "4e", 0, -0.0259, 0.25], ["B", "8f", 0.0929, 0.258, 0.537], ["F", "8f", 0.0534, 0.2255, 0.1468], ["F", "8f", 0.096, 0.2344, 0.7019], ["F", "8f", 0.1675, 0.0789, 0.5389], ["F", "8f", 0.1484, 0.4477, 0.5459]], "relaxed_in": "r²SCAN+rVV10", "before_relaxation": {"source": "a calculated one from the Alexandria database", "space_group": "C2/c", "cell": {"a": 12.811, "b": 6.767, "c": 9.003, "beta": 127.32}, "sites": [["Zn", "4e", 0, 0.0101, 0.25], ["B", "8f", 0.0974, 0.2436, 0.5506], ["F", "8f", 0.0347, 0.2421, 0.1214], ["F", "8f", 0.0912, 0.1954, 0.702], ["F", "8f", 0.1563, 0.0767, 0.5234], ["F", "8f", 0.1623, 0.4145, 0.5842]]}}, "values": {"formation_energy_eV_per_atom": -2.906, "energy_above_hull_meV_per_atom": 40, "cohesive_energy_eV_per_atom": 4.85, "band_gap_eV": 7.12, "gap_is_direct": true, "least_direct_gap_eV": 7.12, "density_g_per_cm3": 3.16, "volume_Å3_per_atom": 11.41, "magnetic_order": "none", "dimensions_of_bonding": 1, "is_polar": false, "nearest_neighbours_Å": {"B–F": 1.34, "Zn–F": 1.97}, "neighbours": {"Zn": "6 F (2 at 1.97, 2 at 2.05 and 2 at 2.12 Å) [ZnF₆ octahedron, angles 64 to 103°]", "B": "4 F (1 at 1.34, 1 at 1.42 and 2 at 1.43 Å)", "F1": "1 B at 1.42 Å and 1 Zn at 2.12 Å (B–F–Zn 95°)", "F2": "1 B at 1.43 Å and 1 Zn at 1.97 Å (B–F–Zn 131°)", "F3": "1 B at 1.43 Å and 1 Zn at 2.05 Å (B–F–Zn 98°)", "F4": "1 B at 1.34 Å"}, "lowest_mixture_of_other_formulas": [{"formula": "Zn(BF4)F", "space_group": "C2/c", "share_of_atoms": 0.636, "formation_energy_eV_per_atom": -2.874, "structure_is_from": "Alexandria"}, {"formula": "BF3", "space_group": "P2_1/c", "share_of_atoms": 0.364, "formation_energy_eV_per_atom": -3.015, "structure_is_from": "the Materials Project"}], "energy_above_that_mixture_meV_per_atom": 19}, "notes_on_the_results": {"notes": ["DFT reaches this structure both by itself and after a learned potential has taken the relaxation's first steps. No distortion of lower symmetry was looked for, except any that an order of spins or orbitals brings, so the crystal may be unstable against one.", "Through its 6 F, Zn shares edges with 2 B, and corners with 2 B. Through its 4 F, B shares an edge with 1 Zn, and a corner with 1 Zn.", "The strongest bonds, judged by their lengths, form chains, and the shortest contact between those is F–F at 2.77 Å.", "The crystal lies 40 meV per atom above another structure of this formula, one from our own calculations in space group P-3. That structure has a formation energy of −2.946 eV per atom and 11.5 Å³ per atom, and is listed with 11 atoms in its primitive cell. On its own mesh of k-points, that structure's gap is 7.4 eV in r²SCAN+rVV10.", "No moments survive from a start with parallel spins.", "The band gap is direct, at Γ."]}, "run_times": {"relaxation_and_ground_state": ["The learned potential PET-MAD, first guess at the structure, which DFT may not use (22 atoms): 24 s on 4 vCPUs (AMD EPYC).", "r²SCAN+rVV10 single point, 2 runs (22 atoms, spin-polarised): 6 s (36 k-points) and 9 s (32 k-points) on 16 vCPUs (AMD EPYC).", "r²SCAN+rVV10 relaxation, 5 runs (22 atoms): from 8 s (45 k-points, 2 steps) to 31 s (144 k-points, 2 steps) on 16 vCPUs (AMD EPYC), summing to 70 s.", "r²SCAN+rVV10 single point with band energies (22 atoms, 45 k-points, bands at 106 k-points): 14 s on 16 vCPUs (AMD EPYC).", "r²SCAN+rVV10 single point with band energies (22 atoms, 45 k-points, bands at 5 k-points): 14 s on 4 vCPUs (AMD EPYC).", "Together these used 29 vCPU-minutes."]}}